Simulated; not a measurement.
{"formula": "Pt5Ga2Al", "space_group": "Pbam", "property": "orbital make-up of the electronic states", "method": {"name": "r²SCAN, with Löwdin's projections of the states", "program": "our DFT code", "known_error": "In our tests on 61 crystals, our DFT code and VASP agreed within 0.05 eV on a centre and 1 point on a share nine times in ten, but another choice of orbitals often changes a share by 10 to 60% of itself, and typically moves a centre by 0.1 eV, or by 0.3 for an early metal's d and 0.7 for a metal's p."}, "notes": ["Our DFT code projects the states on free atoms' orbitals, made orthogonal by Löwdin's method, and our own script averages over energy, so counts and shares are approximate.", "A shell's centre is the mean energy of the middle 80% of its filled states, over all its element's atoms, and its marks are the means around their 10% and 90% points. Its count includes its share of the bonds, so a formally empty shell has one too.", "Energies are from the Fermi level, and states are counted down to −12 eV, or −17 for Ga 4s, Ga 4p and Al 3p. A shell may have gaps between its marks, so its centre is a mean and needn't be a level. Weight in a distant band can pull a mark far out, and the centre too.", "Densities of states are of both spins, and are converged to about 5%, except beside narrow peaks and in dips. Those at the Fermi level are averaged over about 0.1 eV, so beside a steep edge they take in its tail.", "The rest of the states lies in shells that aren't named, such as most elements' outer s, or in no orbital, as between the atoms. Most metals' empty p shells aren't projected on, so their neighbours' counts and shares take in part of that weight.", "These states are calculated without spin–orbit coupling, which would split Pt 5d."], "values": {"filled_shells": {"Pt 5d": {"electrons_per_atom": 9.0, "centre_eV": -3.91, "lower_mark_eV": -6.4, "upper_mark_eV": -1.7}, "Ga 4s": {"electrons_per_atom": 1.1, "centre_eV": -7.87, "lower_mark_eV": -10.4, "upper_mark_eV": -1.8}, "Ga 4p": {"electrons_per_atom": 2.2, "centre_eV": -5.24, "lower_mark_eV": -8.6, "upper_mark_eV": -1.5}, "Al 3p": {"electrons_per_atom": 2.2, "centre_eV": -5.08, "lower_mark_eV": -9.2, "upper_mark_eV": -1.4}}, "states_at_the_fermi_level_per_eV_per_atom": 0.27, "mean_states_per_eV_per_atom_in_ranges_from_the_fermi_level": {"−1.5 to 0 eV": 0.34, "−0.3 to 0 eV": 0.21, "0 to 0.3 eV": 0.34, "0 to 1.5 eV": 0.33}, "shares_at_the_fermi_level_percent": {"Pt 5d": 56, "Ga 4p": 23, "Al 3p": 4, "Ga 4s": 3, "the rest": 14}, "states_at_the_fermi_level_per_eV_per_atom_of_its_element": {"Pt 5d": 0.24, "Ga 4s": 0.036, "Ga 4p": 0.25, "Al 3p": 0.092}}, "structure": {"cell": {"a": 5.454, "b": 10.924, "c": 3.965}, "sites": [["Pt", "2a", 0, 0, 0], ["Pt", "4g", 0.0712, 0.2719, 0], ["Pt", "4h", 0.2083, 0.6066, 0.5], ["Ga", "4h", 0.179, 0.8599, 0.5], ["Al", "2c", 0, 0.5, 0]], "relaxed_in": "r²SCAN", "starting_structure": "a calculated one from the Alexandria database"}, "ground_state": {"method": "r²SCAN", "program": "our DFT code", "energy_above_hull_meV_per_atom": 23, "magnetic_order": "none"}, "notes_on_the_results": {"notes": ["Within 1.5 eV of the Fermi level the density of states, per eV and atom and averaged over about 0.1 eV, is highest (0.67) at the lower end of that range. Within 1.5 eV of the Fermi level it is lowest (0.15) at −0.40 eV."]}, "run_times": {"this_property": ["Our DFT code, r²SCAN single point with density of states (16 atoms, 252 k-points, 1,224-point k-mesh for the density of states): 40 s on 16 vCPUs (AMD EPYC)."]}}